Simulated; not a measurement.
{"material": "amorphous As₃₉Sb₇Se₅₄", "family": "chalcogenide glasses", "design": {"Ge": 0, "As": 39, "Sb": 7, "Si": 0, "Ga": 0, "chalcogens": {"Se": 100}}, "nominal_atomic_percent": {"As": 39, "Sb": 7, "Se": 54.0}, "method": "One small cell of this glass, which a learned potential quenched from the melt. r²SCAN-D3 in the DFT code relaxed the atoms without spin, in a cell whose volume the potential had set, and HSE06 was run on the result. A gap lies between a cell's highest filled and lowest empty levels at Γ. The gap without tail states leaves about four orbitals per hundred atoms out of each band. The formation energy is from the elements' crystals, with no correction. The quench is many orders of magnitude faster than any real melt's, and the glass has no hydrogen or pores, so a deposited film may be denser or lighter. This composition may crystallise or unmix when it is really melted. In tests r²SCAN-D3 lowered the potential's resting cells by 20 to 75 meV/atom, so the potential's structures are approximate. No glass with Sb and without Ge was compared with measurements. In such selenides this potential has given Sb four Se at 2.72 Å, where measured Ge–Ga–Sb–Se glasses have three at 2.58 Å, so this network may be its artefact.", "check_against_measurements": "None of these values has been checked against measurements.", "atoms_in_the_cell": {"As": 32, "Sb": 6, "Se": 44}, "shows_crystalline_order": false, "formation_energy_ev_per_atom": -0.045, "r2scan_gap_ev": 1.139, "r2scan_gap_without_tail_states_ev": 1.616, "hse06_gap_ev": 1.526, "hse06_gap_without_tail_states_ev": 2.066, "relaxation": {"converged": true, "steps": 30, "energy_change_ev": -2.311, "largest_force_left_ev_per_angstrom": 0.046}, "structure_from_the_learned_potential": {"cubic_cell_side_angstrom": 13.525, "positions_angstrom": {"As": [[9.394, 1.52, 11.44], [12.188, 7.062, 0.71], [3.207, 1.082, 4.931], [5.471, 11.887, 10.131], [7.537, 3.587, 0.442], [6.712, 6.95, 2.042], [8.305, 5.528, 3.377], [12.75, 10.239, 12.761], [11.195, 12.54, 3.874], [1.259, 6.169, 6.452], [6.492, 7.021, 7.516], [10.259, 0.711, 2.274], [1.03, 4.855, 2.564], [8.743, 8.298, 1.489], [4.209, 5.267, 9.396], [4.631, 5.526, 4.631], [0.508, 11.289, 10.89], [1.152, 4.807, 11.224], [7.76, 13.0, 4.986], [4.639, 11.956, 6.594], [2.548, 12.237, 5.282], [9.919, 11.252, 8.194], [4.71, 0.901, 6.93], [4.133, 12.621, 12.13], [12.025, 4.028, 6.797], [1.267, 1.615, 6.376], [1.847, 8.803, 1.184], [12.906, 10.159, 8.983], [8.509, 9.254, 5.907], [2.117, 9.662, 7.517], [12.995, 1.668, 4.595], [2.214, 7.982, 4.655]], "Sb": [[3.945, 3.447, 1.245], [12.662, 0.487, 13.09], [5.761, 9.017, 11.981], [9.043, 3.784, 8.425], [7.192, 12.089, 0.254], [2.568, 1.913, 9.788]], "Se": [[4.316, 9.803, 9.972], [5.779, 0.652, 12.844], [9.484, 4.348, 1.639], [1.739, 2.548, 2.279], [6.876, 1.465, 6.085], [3.8, 8.297, 6.458], [7.899, 0.538, 2.783], [2.551, 4.455, 5.403], [0.827, 8.222, 9.012], [8.864, 7.197, 7.145], [3.24, 6.027, 11.472], [5.751, 11.761, 4.484], [10.743, 9.619, 9.816], [7.964, 10.26, 2.495], [11.314, 2.594, 12.397], [7.488, 10.95, 11.307], [6.416, 6.276, 9.819], [6.562, 5.773, 13.499], [3.381, 9.424, 2.944], [10.519, 12.694, 0.449], [13.04, 4.808, 0.66], [13.446, 7.95, 12.344], [13.455, 13.211, 3.284], [1.363, 4.074, 8.925], [4.894, 3.043, 9.964], [1.78, 2.636, 12.149], [11.299, 4.982, 8.899], [7.663, 10.498, 7.833], [13.513, 8.0, 2.535], [11.226, 0.479, 5.773], [0.909, 11.029, 0.769], [9.813, 3.709, 5.909], [9.89, 7.368, 3.435], [6.032, 4.865, 6.504], [8.167, 3.586, 11.597], [2.946, 5.825, 1.484], [12.583, 6.011, 5.496], [4.745, 10.816, 0.184], [10.724, 10.168, 6.17], [5.45, 3.617, 3.383], [9.923, 1.402, 9.075], [1.117, 12.865, 7.119], [12.608, 13.171, 10.609], [0.655, 9.547, 5.577]]}}, "structure_relaxed_by_dft": {"cubic_cell_side_angstrom": 13.525, "positions_angstrom": {"As": [[9.224, 1.981, 11.814], [12.076, 7.054, 0.623], [3.243, 0.761, 4.968], [5.56, 12.639, 10.024], [7.366, 4.098, 0.322], [6.755, 7.313, 2.349], [8.279, 5.642, 3.491], [12.571, 10.247, 12.593], [11.553, 12.257, 3.654], [1.328, 5.605, 7.059], [6.532, 6.918, 7.205], [10.527, 0.651, 2.406], [0.926, 4.945, 2.553], [8.879, 8.424, 1.607], [4.321, 5.044, 9.217], [4.496, 5.358, 4.659], [0.397, 11.226, 10.775], [1.138, 4.944, 10.943], [7.8, 12.858, 4.828], [4.834, 11.567, 6.383], [2.503, 11.949, 5.484], [9.889, 11.031, 8.161], [4.742, 0.448, 6.965], [4.111, 13.211, 11.984], [11.788, 3.54, 7.35], [1.436, 1.415, 6.518], [1.622, 9.026, 1.127], [12.84, 10.076, 8.889], [8.402, 9.074, 5.801], [1.872, 9.494, 7.297], [13.031, 1.433, 4.903], [2.195, 7.907, 4.392]], "Sb": [[3.942, 3.746, 1.092], [12.697, 0.713, 12.903], [6.341, 9.562, 11.392], [8.559, 3.502, 8.361], [7.26, 12.211, 0.473], [3.109, 1.581, 10.204]], "Se": [[4.432, 10.478, 9.858], [5.567, 0.849, 13.436], [9.323, 4.684, 1.542], [1.759, 2.71, 2.149], [6.924, 1.102, 6.278], [3.704, 8.231, 6.315], [8.097, 0.703, 2.811], [2.523, 4.167, 5.428], [0.897, 8.242, 9.141], [8.904, 7.065, 7.074], [3.216, 6.164, 11.045], [5.726, 11.833, 4.162], [10.728, 9.28, 9.67], [8.695, 10.626, 2.363], [11.48, 2.761, 11.943], [7.642, 11.889, 11.12], [6.292, 6.398, 9.554], [6.168, 6.254, 0.289], [3.058, 9.663, 2.992], [10.642, 12.881, 0.359], [13.015, 4.844, 0.603], [13.354, 7.962, 12.3], [0.082, 13.443, 3.085], [1.207, 3.85, 8.768], [5.224, 3.075, 10.298], [1.752, 2.857, 12.06], [10.702, 4.764, 9.138], [7.608, 10.421, 7.783], [13.261, 8.157, 2.449], [11.611, 13.248, 5.861], [0.673, 11.189, 0.676], [9.776, 3.208, 6.063], [9.926, 7.47, 3.622], [6.099, 4.705, 6.363], [8.465, 4.29, 11.693], [2.903, 6.046, 1.667], [12.651, 5.402, 6.098], [5.483, 10.232, 0.196], [10.574, 10.067, 6.027], [5.432, 3.606, 3.298], [9.004, 1.202, 9.542], [1.469, 12.739, 7.543], [12.509, 13.16, 10.54], [0.326, 8.929, 5.539]]}}, "run_times": ["a learned potential's quench at 0.5 K/ps in LAMMPS, 4 melts to a run, 4 runs (400 atoms): 5,578 to 5,833 s each on 4 vCPUs (AMD EPYC).", "a learned potential's quench of 6 small cells in LAMMPS (82 atoms): 216 s on 4 vCPUs (AMD EPYC).", "r²SCAN-D3 relaxation, 6 runs (79 to 82 atoms): 150 to 510 s each on 16 vCPUs (AMD EPYC, Intel Xeon).", "r²SCAN-D3 single point, 6 runs (79 to 82 atoms): 8 to 34 s each on 16 vCPUs (AMD EPYC, Intel Xeon).", "HSE06 single point, 6 runs (79 to 82 atoms): 27 to 95 s each on 16 vCPUs (AMD EPYC, Intel Xeon)."]}